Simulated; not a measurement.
{"formula": "GdB6", "space_group": "Pm-3m", "property": "relaxed structure and ground state", "method": {"name": "B3LYP", "program": "dft", "in_general": "The crystal is relaxed with density functional theory in a plane-wave PAW code, using B3LYP, a hybrid functional that was fitted to molecules, with a fifth of exact exchange, with spin. DFT starts from a learned potential's guess (PET-MAD or PET-OMat) where that lies near the starting structure, and from the starting structure too where the guess goes far. A few collinear magnetic orders are tried wherever a moment survives, and the relaxation keeps the starting symmetry unless such an order lowers it. All this is at 0 K, for perfectly ordered crystals, without zero-point energy, spin–orbit coupling, a Hubbard U or long-range dispersion forces. Here r²SCAN relaxes each crystal first and searches its magnetic orders. B3LYP then relaxes it again on a coarser k-mesh, and its energy is corrected to the usual mesh by the change that r²SCAN shows between the two. In HSE06, where we tested it, that leaves an error of about 2 meV per atom in an insulator, and up to 20 in a metal. Where both functionals give a crystal no moments and a gap of over 0.15 eV, and r²SCAN shows that the coarser mesh displaces its structure, that is corrected in the same way."}, "notes": ["B3LYP began from r²SCAN's result, and ran on a coarser k-mesh. Its energy is corrected to the usual mesh by the change that r²SCAN shows between the two, which in a metal leaves it uncertain by 5 to 20 meV per atom."], "structure": {"cell": {"a": 4.111}, "sites": [["Gd", "1a", 0, 0, 0], ["B", "6f", 0.1997, 0.5, 0.5]], "relaxed_in": "B3LYP", "starting_structure": "a measured one from the Crystallography Open Database", "before_relaxation": {"space_group": "Pm-3m", "cell": {"a": 4.112}, "sites": [["Gd", "1a", 0, 0, 0], ["B", "6f", 0.207, 0.5, 0.5]]}}, "values": {"volume_Å3_per_atom": 9.93, "density_g_per_cm3": 5.31, "formation_energy_eV_per_atom": -0.466, "band_gap_eV": 0.0, "magnetic_order": "antiferromagnetic", "net_spin_moment_μB_per_formula_unit": 0.0, "largest_atomic_spin_moment_μB": 7.05}, "measured": ["Measured at an unlisted temperature: a = 4.112 Å (Comptes Rendus Hebdomadaires des Seances de l'Academie des Sciences 234, 2621, 1952; COD 1009053). The relaxed volume is 0.1% smaller. In the measured cell, the relaxed fractional coordinates put every atom within 0.03 Å of its measured place."], "notes_on_the_results": {"notes": ["Relaxed GdB₆: space group Pm-3m, 7 atoms in the primitive cell, 9.93 Å³ per atom, 5.31 g/cm³", "Neighbours: Gd has 24 B at 3.02 Å. B has 5 B (1 at 1.64 and 4 at 1.75 Å) and 4 Gd at 3.02 Å.", "Formation energy: −0.466 eV per atom, from ferromagnetic hcp Gd (space group P6_3/mmc) and α-rhombohedral B (space group R-3m).", "Magnetism: antiferromagnetic, with no net moment. Spins are opposed in 2/3 of the Gd–Gd pairs at 4.11 Å and in 2/3 at 5.81 Å. The spins form alternating (110) layers, 2.9 Å apart. The moments within atomic spheres, whose radii are about 0.4 of each atom's shortest bond and so grow with it, are Gd ±7.04 μB. r²SCAN searched the magnetic orders from four collinear starts, and its best with opposed spins was then relaxed in B3LYP, as were parallel spins. In B3LYP it lies 15.6 meV per Gd below them, give or take 140 on these k-meshes, which is too little to rank them. In r²SCAN itself, the best order with opposed spins lies 14.6 meV per Gd below parallel spins.", "r²SCAN had relaxed the crystal to 9.85 Å³ per atom.", "Band gap (B3LYP): none, so it is a metal."]}, "run_times": {"this_calculation": ["r²SCAN single point, 10 runs (spin-polarised): from 3 s (7 atoms, 128 k-points) to 23 s (14 atoms, 128 k-points) on 4 vCPUs, summing to 2.1 min.", "r²SCAN single point, 2 runs (14 atoms, spin-polarised): 14 s (648 k-points) and 18 s (686 k-points) on 16 vCPUs (AMD EPYC).", "r²SCAN relaxation (7 atoms, 9×9×9 k-mesh, spin-polarised, 5 steps): 49 s on 4 vCPUs (AMD EPYC).", "B3LYP single point, 4 runs (spin-polarised): from 24 s (7 atoms, 256 k-points) to 2.3 min (14 atoms, 128 k-points) on 16 vCPUs (AMD EPYC), summing to 5.0 min.", "PBEsol+U single point, 4 runs (spin-polarised): from 2 s (7 atoms, 32 k-points) to 5 s (14 atoms, 16 k-points) on 4 vCPUs (Intel Xeon), summing to 14 s.", "PBEsol+U search for the lowest filling of the orbitals, 2 runs (spin-polarised, light settings): 2 s (7 atoms, 32 k-points) and 4 s (14 atoms, 16 k-points) on 4 vCPUs (Intel Xeon).", "B3LYP relaxation, 2 runs (spin-polarised, 4 steps): 61 s (7 atoms, 256 k-points) and 3.6 min (14 atoms, 128 k-points) on 16 vCPUs (AMD EPYC).", "Together these used 2.9 vCPU-hours."]}}